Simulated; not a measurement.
{"formula": "CuFeI2Br2", "space_group": "P1", "property": "effective masses", "method": {"name": "r²SCAN+U+rVV10 without spin–orbit coupling or phonons, as the bare bands' conductivity masses, averaged over each edge's carriers at 300 K", "program": "The DFT code and BoltzTraP2 26.3.1"}, "notes": ["A carrier's mass is the harmonic mean over directions.", "The distance to the next band is the least at one k-point, among the states within 0.1 eV of the edge.", "Spin–orbit coupling on its heavy atoms can change the masses markedly.", "The moments are held in their order, which a real crystal may have lost at 300 K. Another order, even of nearly the same energy, can halve or double a heavy mass.", "These masses can depend strongly on the U, and with the same U two codes differed by a quarter in one of our tests. Real carriers in such a crystal may hop as small polarons, which are left out.", "The remaining notes are on the crystal's structure and ground state.", "r²SCAN binds monovalent Cu in halides too weakly against divalent Cu and the metal, by 0.3 to 0.5 eV for each Cu atom in our tests against measurement. So it makes the real CuCl, CuBr and CuI unstable, and halides with less Cu too stable.", "In our tests on five chlorides and bromides, the gap in r²SCAN with a U was up to 1.5 eV too narrow.", "r²SCAN+U+rVV10 can choose the wrong magnetic order, or give one to a crystal that really has none."], "caution": "Some of these results are doubtful; see the notes after them.", "structure": {"cell": {"a": 5.838, "b": 5.832, "c": 6.836, "alpha": 114.19, "beta": 114.25, "gamma": 90.28}, "sites": [["Cu", "1a", 0, 0, 0], ["Fe", "1a", 0.2287, 0.7586, 0.5], ["I", "1a", 0.3775, 0.3873, 0.248], ["I", "1a", 0.6162, 0.1379, 0.7495], ["Br", "1a", 0.1214, 0.6379, 0.7499], ["Br", "1a", 0.8781, 0.8746, 0.2491]], "relaxed_in": "r²SCAN+U+rVV10 (U = 2.5 eV on Fe)", "starting_structure": "a calculated one from the Open Quantum Materials Database"}, "values": {"electron_mass_mₑ": 11, "electron_masses_by_direction_mₑ": {"at 8° from a": 5.5, "at 12° from the normal to the ac plane": 16, "at 17° from the normal to the ab plane": 30}, "electron_density_of_states_mass_mₑ": 6.5, "effective_density_of_conduction_states_at_300_K_per_cm3": 4.2e+20, "distance_to_the_next_conduction_band_of_its_spin_eV": 0.1, "hole_mass_mₑ": 4.4, "hole_masses_by_direction_mₑ": {"at 23° from [111]": 3.1, "at 19° from [1−10]": 4.8, "at 9° from [11−1]": 6.5}, "hole_density_of_states_mass_mₑ": 4.6, "effective_density_of_valence_states_at_300_K_per_cm3": 2.5e+20, "distance_to_the_next_valence_band_of_its_spin_eV": 0.01}, "ground_state": {"method": "r²SCAN+U+rVV10", "program": "dft", "energy_above_hull_meV_per_atom": 108, "magnetic_order": "antiferromagnetic"}, "notes_on_the_results": {"notes": ["The gap of these bands, 0.91 eV, is well under HSE06's, 1.85, but HSE06 can overstate the gaps of such compounds, so either may be the nearer.", "The magnetic cell is twice as large as the crystal's primitive cell. That folds the bands, so the next band can be the same one, brought from another wavevector."], "on_the_method": {"known_error": "We have no test on magnets or on bands as narrow as its electrons' and holes', whose masses depend strongly on the functional and the U, and whose real carriers often hop as small polarons."}}, "run_times": {"this_property": ["r²SCAN+U+rVV10 single point with band energies, 5 runs (12 atoms, 120 k-points, spin-polarised): from 55 s (bands at 98 k-points) to 2.8 min (bands at 320 k-points) on 16 vCPUs (Intel Xeon), summing to 9.8 min.", "BoltzTraP2, band interpolation and Boltzmann transport (12 atoms, 20 bands, 434 irreducible k-points): 10 s on 4 vCPUs (Intel Xeon).", "Together these used 2.6 vCPU-hours."]}}